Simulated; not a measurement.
{"formula": "Mg3FeAl8Si10O36", "space_group": "C2", "property": "surface energy and band edges", "of": {"face": "(0 0 1)", "terminations": ["4 O (out of 6 O), with MgFeAl2Si at 0.96 Å, 6 O at 1.95 Å, Al2Si4O6 at 3.31 Å and 4 O at 4.62 Å beneath it as cut", "2 O (out of 6 O), with Al2Si4O6 at 1.33 Å, 6 O at 2.67 Å and Mg2Al2Si at 3.66 Å beneath it as cut"]}, "method": {"name": "r²SCAN+U (U = 2.5 eV on Fe) on a slab", "program": "dft"}, "notes": ["The cut shares one plane's atoms unevenly between the two sides, and a face that ends in a whole plane can have very different values.", "The cut breaks 4.8 Al–O (1.75 to 1.78 Å), 2.4 Si–O (1.64 Å), 1.2 Fe–O (2.18 Å) and 1.2 Mg–O (2.09 Å) bonds per nm², for the two new faces together.", "The slab's two sides differ, so its energy and stress are their means, and any pair of numbers is in the order of the terminations.", "With a U, the d or f electrons at a face may have several states, and no other was sought.", "The slab is bare and stoichiometric. A learned potential (PET-OMat) chose its cut.", "The remaining notes are on the crystal's structure and ground state.", "In our tests on oxides, the gap in r²SCAN with a U missed measured ones by 0.5 eV on average, and was about as often too wide as too narrow.", "r²SCAN+U can choose the wrong magnetic order, or give one to a crystal that really has none."], "caution": "Some of these results are doubtful; see the notes after them.", "structure": {"cell": {"a": 9.755, "b": 17.137, "c": 9.352, "beta": 89.9}, "sites": [["Mg", "2a", 0, 0.0002, 0], ["Mg", "2a", 0, 0.3251, 0], ["Mg", "2b", 0, 0.3253, 0.5], ["Fe", "2b", 0, -0.0002, 0.5], ["Al", "4c", 0.1917, 0.2133, 0.7506], ["Al", "4c", 0.1923, 0.1122, 0.2495], ["Al", "4c", 0.247, 0.412, 0.5005], ["Al", "4c", 0.2508, 0.4122, 1.0003], ["Si", "2a", 0, 0.1627, 0], ["Si", "2b", 0, 0.1645, 0.5], ["Si", "4c", 0.0789, 0.4699, 0.7518], ["Si", "4c", 0.0779, 0.8543, 0.2496], ["Si", "4c", 0.236, 0.5274, 0.2486], ["Si", "4c", 0.2378, 0.7979, 0.7497], ["O", "4c", 0.0773, 0.4998, 0.2438], ["O", "4c", 0.0803, 0.8278, 0.7485], ["O", "4c", 0.0831, 0.1004, 0.0993], ["O", "4c", 0.083, 0.2263, 0.6002], ["O", "4c", 0.0838, 0.2252, 0.9016], ["O", "4c", 0.0864, 0.1026, 0.4031], ["O", "4c", 0.1006, 0.415, 0.61], ["O", "4c", 0.1039, 0.4147, 0.8922], ["O", "4c", 0.1023, 0.9097, 0.1091], ["O", "4c", 0.1055, 0.9073, 0.3928], ["O", "4c", 0.1876, 0.539, 0.7502], ["O", "4c", 0.1835, 0.7838, 0.2473], ["O", "4c", 0.1895, 0.3362, 0.1089], ["O", "4c", 0.188, 0.3354, 0.392], ["O", "4c", 0.1889, 0.9888, 0.8917], ["O", "4c", 0.1972, 0.9887, 0.6077], ["O", "4c", 0.2514, 0.6189, 0.2497], ["O", "4c", 0.2478, 0.706, 0.7515]], "relaxed_in": "r²SCAN+U (U = 2.5 eV on Fe)", "starting_structure": "a calculated one from the Materials Project", "slab": {"atoms": 174, "thickness_A": 28.1, "surface_cell": {"a": 9.75, "b": 9.86, "gamma": 60.4}}}, "values": {"mean_surface_energy_J_per_m2": null, "ionisation_energy_eV": null, "electron_affinity_eV": null}, "ground_state": {"method": "r²SCAN+U", "program": "dft", "energy_above_hull_meV_per_atom": 3, "magnetic_order": "ferromagnetic", "kind_of_order_is_decided_in_this_method": false}, "notes_on_the_results": {"notes": ["Those differ slightly, which adds to the error of any difference between the runs, and can by itself fail a check.", "As cut, the slab has an electric field inside, from a polar cut or from charge that passes between its sides, and it wasn't relaxed. Another termination of this face needn't have one. Such a field tilts a slab's levels, and makes its energy depend on its thickness. So its figures are unreliable, and none is given as a value.", "The remaining notes are on the crystal's structure and ground state.", "The magnetic order is undecided, since the lowest states are too close to rank with confidence. The spins lie 9.4 Å or more apart and hardly couple, so they would be paramagnetic at all but the lowest temperatures."], "on_the_method": {"known_error": "None applies, since it gives no value."}}, "run_times": {"this_property": ["The learned potential PET-OMat, first guess at the structure, which DFT may not use (58 atoms): 18 s on 4 vCPUs (AMD EPYC).", "The learned potential PET-OMat, screening and relaxations of candidate slabs, 10 runs: from 7 s (at most 96 atoms) to 21 min (at most 200 atoms, 12 faces) on 16 vCPUs, summing to 40 min.", "r²SCAN+U single point, 20 runs (spin-polarised): from 21 s (58 atoms, 3×3×3 k-mesh) to 69 min (290 atoms, 6 k-points, cell with vacuum) on 16 vCPUs, summing to 3.3 h.", "r²SCAN+U single point, 6 runs (spin-polarised, cell with vacuum): from 19 min (174 atoms, 24 k-points) to 2.6 h (290 atoms, 24 k-points) on 32 vCPUs, summing to 5.7 h.", "r²SCAN+U relaxation in a fixed cell, with its SCF unconverged (174 atoms, 2 k-points, spin-polarised, cell with vacuum, 5 steps): 64 min on 32 vCPUs (Intel Xeon).", "r²SCAN+U relaxation in a fixed cell (174 atoms, 2 k-points, spin-polarised, cell with vacuum, 24 steps): 7.8 h on 32 vCPUs (Intel Xeon).", "r²SCAN+U relaxation in a fixed cell, 5 runs (spin-polarised): from 64 s (58 atoms, 24 k-points, 5 steps) to 8.2 min (174 atoms, 6 k-points, cell with vacuum, 11 steps) on 16 vCPUs, summing to 19 min.", "r²SCAN+U single point, with its SCF unconverged, 2 runs (290 atoms, 6 k-points, spin-polarised, cell with vacuum): 2.1 to 2.9 h each on 32 vCPUs (Intel Xeon).", "r²SCAN+U single point, out of memory (290 atoms, 6 k-points, spin-polarised, cell with vacuum): 53 s on 32 vCPUs (Intel Xeon).", "r²SCAN+U single point with band energies, 3 runs (spin-polarised): from 22 s (58 atoms, 12 k-points, bands at 1 k-point) to 14 min (174 atoms, 9 k-points, bands at 14 k-points, cell with vacuum) on 16 vCPUs (Intel Xeon), summing to 15 min.", "HSE06 single point with band energies (58 atoms, 8 k-points, bands at 1 k-point, spin-polarised): 2.1 min on 32 vCPUs (Intel Xeon).", "Together these used 705 vCPU-hours.", "These runs were for 7 cuts of its faces together."]}}